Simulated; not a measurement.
{"material": "amorphous Ge₃₄Te₄₅Se₂₁", "nominal_atomic_percent": {"Ge": 34.0, "Se": 21.0, "Te": 45.0}, "how_its_cells_were_made": "A learned potential (a NEP) cooled 6 melts of about 100 atoms (starting temperature 1200 K) at 0.7 K/ps, under 0.3 GPa, and another, PET-MAD, annealed them. VASP, in r²SCAN+rVV10 without spin, then relaxed each glass's atoms and volume at 0 K. The melts were cooled under a load, which was chosen to bring six trial glasses near their measured densities. So fast a quench leaves more disorder than a real glass has, and the composition may really crystallise or unmix.", "cell": "Number 3 of 6. One cell's values scatter about the glass's.", "atoms_in_the_cell": {"Ge": 34, "Se": 21, "Te": 45}, "structure": {"method": "A learned potential's quench, last relaxed in r²SCAN+rVV10 by our DFT code.", "cubic_cell_side_angstrom": 14.896, "positions_angstrom": {"Ge": [[0.37, 13.71, 0.42], [1.65, 7.22, 14.76], [6.68, 8.88, 8.36], [13.77, 13.11, 8.89], [13.36, 13.14, 12.06], [6.19, 13.23, 4.19], [4.59, 3.36, 13.85], [3.93, 12.98, 1.81], [6.44, 1.07, 6.64], [3.45, 7.89, 3.21], [14.09, 1.94, 14.05], [11.65, 7.23, 5.23], [11.86, 4.18, 12.65], [5.53, 7.03, 4.38], [4.69, 5.83, 11.73], [11.7, 0.94, 14.75], [6.68, 0.84, 10.24], [6.29, 6.42, 8.06], [3.26, 1.37, 8.24], [0.02, 2.89, 7.21], [9.25, 7.36, 5.96], [1.92, 4.9, 0.82], [0.13, 7.39, 3.86], [14.55, 6.79, 7.69], [10.39, 12.83, 2.21], [5.81, 11.7, 11.28], [12.83, 5.89, 0.64], [12.54, 14.84, 7.6], [3.08, 12.3, 8.04], [9.46, 14.79, 5.3], [8.76, 13.76, 13.16], [13.23, 14.86, 5.27], [10.65, 6.48, 1.84], [7.09, 7.39, 1.45]], "Se": [[1.78, 9.17, 4.29], [12.49, 6.42, 13.23], [0.14, 5.05, 6.14], [1.6, 13.11, 2.38], [3.54, 3.18, 1.07], [10.93, 3.28, 14.68], [1.85, 14.48, 7.67], [4.55, 6.23, 6.4], [7.87, 1.62, 4.82], [1.75, 3.11, 8.85], [6.1, 5.22, 13.6], [5.58, 4.86, 9.72], [5.27, 14.81, 2.67], [8.64, 12.74, 4.2], [13.23, 8.49, 6.53], [9.09, 6.79, 0.13], [0.13, 14.11, 10.65], [4.31, 1.0, 10.37], [7.64, 2.04, 8.46], [11.28, 0.85, 4.12], [4.45, 2.34, 6.41]], "Te": [[11.38, 14.88, 12.29], [6.39, 11.76, 13.88], [9.76, 4.66, 3.44], [5.71, 1.01, 13.85], [14.04, 3.08, 11.77], [7.74, 2.04, 12.29], [7.7, 8.53, 4.05], [11.22, 7.73, 9.09], [12.13, 11.63, 10.33], [10.06, 4.12, 10.72], [9.44, 6.76, 10.99], [6.27, 5.14, 2.79], [9.02, 10.74, 1.15], [8.37, 5.22, 7.08], [11.29, 8.75, 3.1], [1.4, 0.58, 13.71], [6.89, 9.3, 10.94], [13.96, 12.46, 4.53], [2.67, 4.23, 12.31], [14.35, 11.66, 13.95], [1.86, 7.95, 8.43], [0.22, 9.62, 9.87], [0.35, 11.31, 7.6], [12.6, 2.43, 8.31], [3.87, 8.33, 11.66], [0.26, 1.64, 4.91], [14.4, 8.04, 1.14], [12.24, 4.75, 4.73], [3.73, 8.52, 0.68], [14.44, 3.76, 1.21], [13.22, 14.62, 1.72], [7.57, 13.22, 10.08], [3.72, 12.61, 14.18], [3.31, 11.93, 10.8], [9.65, 11.14, 13.41], [4.9, 11.13, 3.37], [10.07, 14.09, 7.72], [11.56, 11.38, 5.25], [5.01, 10.1, 6.95], [13.35, 5.89, 9.74], [9.12, 9.47, 7.57], [2.19, 5.55, 3.37], [9.25, 0.01, 0.78], [1.23, 7.36, 12.2], [6.07, 13.37, 6.85]]}}, "density": {"method": "The volume that VASP's r²SCAN+rVV10 gave after the learned potential's quench.", "known_error": "It was about 4% under the measured density in 32 chalcogenide glasses and films.", "g_per_cm3": 4.96}, "thermal_conductivity": {"method": "Calculated by the harmonic theory of Allen and Feldman, in r²SCAN+rVV10 without spin, by our plane-wave PAW DFT code. That relaxed the cell's atoms again at its volume, to 0.003 eV/Å, and found its force constants by perturbation theory, at 300 eV and Γ. They were interpolated to 4×4×4 wavevectors. The long-ranged forces of the Born charges are left out in this cell, where the filled and empty levels at that k-point, which may be a defect's, lie within 0.5 eV, and the levels there are smeared by 0.05 eV. A mode's diffusivity sums its couplings to the others by the heat flux, and we gave that sum's delta function a Gaussian's standard deviation of 0.32 meV, which is four spacings of the lower half of the modes. The modes have Bose–Einstein statistics, and the structure is frozen at every temperature. Anharmonicity, the long free paths of sound waves, any electrons' heat and a film's interfaces are left out.", "known_error": "It usually reads low, and it failed its check on changes. For about 35 chalcogenide glasses and films at room temperature, it gave a median of about 0.75 of the measured value, and 0.6 to 1.15 for eight in ten. Most bulk selenides read about 0.7, as did Ge₂Sb₂Te₅, the best-measured film, while one laboratory's films and two Te-rich glasses mostly read high. It followed the changes among bulk Ge–Ga–Se glasses, but among like tellurides it did worse than assuming none. Other temperatures are unchecked, and many such glasses soften or crystallise below 600 K.", "at_300_k_w_per_m_k": 0.129, "along_x_y_and_z_at_300_k_w_per_m_k": [0.154, 0.0941, 0.138], "by_temperature_w_per_m_k": {"100 K": 0.12, "150 K": 0.125, "200 K": 0.127, "250 K": 0.128, "300 K": 0.129, "400 K": 0.129, "500 K": 0.129, "600 K": 0.13}}, "run_times": ["r²SCAN+rVV10 relaxation, perturbation theory and Allen–Feldman sums in our DFT code (100 atoms): 1,771 s on 16 vCPUs (AMD EPYC)."]}